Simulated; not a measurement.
{"formula": "K10Se4S", "space_group": "I4/m", "property": "refractive index and optical absorption", "method": {"name": "r²SCAN+rVV10 by independent particles, moved to HSE06's gap, without excitons, local fields, phonons or spin–orbit coupling", "program": "dft", "known_error": "In our tests on 54 crystals with direct gaps over 1.2 eV, it missed the refractive index measured below the gap by 3% on average, while Abbe numbers were about a quarter too high, and absorption near the edge was often only half the measured."}, "notes": ["The onsets share the error of HSE06's gap. In our tests on 150 semiconductors to which it gave 1 to 4 eV, HSE06 missed the measured gap by 0.3 eV on average, and was up to about 1 eV too narrow in ionic ones.", "The remaining notes are on the crystal's structure and ground state.", "The gap in r²SCAN+rVV10 is typically 20 to 30% too narrow, by our tests."], "caution": "Some of these results are doubtful; see the notes after them.", "values": {"refractive_index_at_long_wavelengths": 1.8, "electronic_permittivity": 3.23, "refractive_index_at_589_nm": 1.88, "birefringence_at_long_wavelengths": 0.0, "birefringence_at_589_nm": 0.0, "abbe_number": 12, "onset_of_direct_absorption_at_1_per_μm_eV": 3.27, "onset_above_band_gap_eV": 0.16, "onset_of_direct_absorption_at_10_per_μm_eV": 3.84, "direct_absorption_at_589_nm_per_μm": 0, "efficiency_of_an_ideal_solar_cell_0.5_μm_thick_by_direct_absorption_percent": 2.4}, "structure": {"cell": {"a": 11.974, "c": 7.575}, "sites": [["K", "4d", 0, 0.5, 0.25], ["K", "16i", 0.0985, 0.1965, 0.2453], ["Se", "8h", 0.2012, 0.3997, 0], ["S", "2a", 0, 0, 0]], "relaxed_in": "r²SCAN+rVV10", "starting_structure": "a calculated one from the Alexandria database"}, "ground_state": {"method": "r²SCAN+rVV10", "program": "dft", "energy_above_hull_meV_per_atom": 1, "magnetic_order": "none"}, "notes_on_the_results": {"notes": ["Every transition is moved up by 0.58 eV, which makes the least direct gap 3.12 eV, as in HSE06. That is also its band gap, to within 0.02 eV.", "The transition across r²SCAN+rVV10's least direct gap, at Γ, is weak: its Kane energy 2|p|²/m is 0.20 eV, as a mean over polarisations (0.30 across c and 0.00 along c). That is summed over the 4 transitions within about 0.03 eV of the lowest. The first transition at that point whose mean Kane energy is 1 eV or more lies 0.15 eV higher.", "The polarisations' onsets lie close together: their spread, from where one reaches 1 per μm to where all do, is 0.01 eV.", "Up to 10 eV, the mean ε₂, smoothed by 0.1 eV, has peaks of 5.2 at 4.9 eV, 6.2 at 6.5 eV and 3.7 at 9.3 eV.", "Sunlight (AM1.5G) offers 1.3 mA/cm² above the band gap of 3.10 eV, of which a film 500 nm thick on a mirror, with no reflection at its front, absorbs 0.9. With only the radiative loss of a perfect absorber with that gap, a film's efficiency would be 2.4%.", "Spin–orbit coupling, which is left out, narrows the band gap by 0.08 eV, and may move the onsets by as much."]}, "run_times": {"this_property": ["HSE06 single point with band energies (15 atoms, 3×3×3 k-mesh, bands at 4 k-points): 35 s on 16 vCPUs (Intel Xeon).", "r²SCAN+rVV10 single point with independent-particle optics (15 atoms, 32 k-points, 16-point k-mesh for the optics, 172 bands, k·p interpolation between the k-points): 1.9 min on 4 vCPUs (Intel Xeon).", "r²SCAN+rVV10 single point with independent-particle optics (15 atoms, 32 k-points, 1 k-point for the optics, 37 empty bands): 59 s on 4 vCPUs (Intel Xeon).", "Together these used 21 vCPU-minutes."]}}